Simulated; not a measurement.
{"formula": "Ac2UNpN6", "space_group": "Fm-3m", "property": "refractive index and optical absorption", "method": {"name": "r²SCAN by independent particles, moved to HSE06's gap, without excitons, local fields, phonons or spin–orbit coupling", "program": "dft", "known_error": "In our test on PbTe, whose gap spin–orbit coupling nearly closes, this method falsely made it a solar cell of 28% efficiency."}, "notes": ["Spin–orbit coupling, which is left out, splits a partly filled f shell, and may change the gap and this spectrum markedly.", "The onsets share the error of HSE06's gap. We have no test on such magnets, and in our tests on four magnetic dioxides of actinides HSE06 missed the measured gap by 0.3 eV on average.", "The remaining notes are on the crystal's structure and ground state.", "A partly filled 5f shell has several states in r²SCAN, and a calculation can end in one that is up to 0.1 eV per atom above the lowest, with another gap and another ranking of the magnetic orders. In our tests against measurement, r²SCAN bound U₂N₃ too strongly, by 0.12 to 0.15 eV per atom, though it had UN's formation energy right.", "The ground state's moments on neptunium are the spins alone, without the orbital moments that spin–orbit coupling brings. The real moments on neptunium, and their order, may be quite different, or they may vanish.", "r²SCAN puts the filled 5f levels of neptunium too high and the empty ones too low, so the real gap may be much wider than r²SCAN's.", "The ground state's two gaps alone don't show whether spin–orbit coupling has inverted the bands.", "With spin–orbit coupling a gap in r²SCAN is usually too narrow, unless the bands are inverted, so it needn't be nearer the real one than the gap without.", "r²SCAN can choose the wrong magnetic order, or give one to a crystal that really has none."], "caution": "Some of these results are doubtful; see the notes after them.", "values": {"refractive_index_at_long_wavelengths": 3.18, "electronic_permittivity": 10.1, "refractive_index_at_589_nm": 4.1, "abbe_number": null, "onset_of_direct_absorption_at_1_per_μm_eV": 1.83, "onset_above_band_gap_eV": 0.17, "onset_of_direct_absorption_at_10_per_μm_eV": 2.15, "direct_absorption_at_589_nm_per_μm": 7.7, "efficiency_of_an_ideal_solar_cell_0.5_μm_thick_by_direct_absorption_percent": 23.7}, "structure": {"cell": {"a": 8.579}, "sites": [["Ac", "8c", 0.25, 0.25, 0.25], ["U", "4a", 0, 0, 0], ["Np", "4b", 0.5, 0.5, 0.5], ["N", "24e", 0.2507, 0, 0]], "relaxed_in": "r²SCAN", "starting_structure": "a calculated one from the Alexandria database"}, "ground_state": {"method": "r²SCAN", "program": "dft", "energy_above_hull_meV_per_atom": 43, "magnetic_order": "ferromagnetic", "kind_of_order_is_decided_in_this_method": false}, "notes_on_the_results": {"notes": ["Spin–orbit coupling takes much of r²SCAN's gap, so this spectrum, which lacks it, may be far from the real one.", "Every transition is moved up by 0.53 eV, which makes the least direct gap 1.66 eV, as in HSE06. That is also its band gap.", "The transition across r²SCAN's least direct gap, at Γ, is forbidden or nearly so: its Kane energy 2|p|²/m is under 0.01 eV. The first transition at that point whose mean Kane energy is 1 eV or more lies 0.14 eV higher.", "Up to 9 eV, the mean ε₂, smoothed by 0.1 eV, has peaks of 9.3 at 2.6 eV, 13 at 5.4 eV and 10 at 6.6 eV.", "Light of 589 nm lies above the direct gap, so the index there is the real part of a complex one, which we haven't tested and which can change fast with the wavelength. The index doesn't rise from 656 nm to 486, where it is 3.82 and 3.77, so it has no Abbe number.", "Sunlight (AM1.5G) offers 23.6 mA/cm² above the band gap of 1.66 eV, of which a film 500 nm thick on a mirror, with no reflection at its front, absorbs 19.0. With only the radiative loss of a perfect absorber with that gap, a film's efficiency would be 23.7%.", "In a magnet one shift for all transitions is crude, and those within an ion's own shell, which colour many such crystals, are missing. With uranium and Np, spin–orbit coupling could lower the edge by anything from almost nothing to about 1.2 eV, and no value from this spectrum is corrected for that. If p, d or f levels of uranium and Np form a band edge, spin–orbit coupling mixes them, which can brighten a weak or forbidden transition, though not one that parity forbids. r²SCAN misplaces the f levels of uranium and Np, so the transitions from or to them are unreliable.", "The remaining notes are on the crystal's structure and ground state.", "The magnetic order is undecided, since the lowest states are too close to rank with confidence.", "The gap depends on the order: in r²SCAN and on the same k-points, another state, with opposed spins and no net moment, has a gap that is 0.16 eV wider."]}, "run_times": {"this_property": ["HSE06 single point with band energies, 2 runs (10 atoms, 4×4×4 k-mesh, bands at 2 k-points, spin-polarised): 2.8 to 3.7 min each on 16 vCPUs (Intel Xeon).", "PBEsol+U single point, 2 runs (10 atoms, 16 k-points, spin-polarised): 7 to 8 s each on 4 vCPUs (Intel Xeon).", "PBEsol+U search for the lowest filling of the orbitals (10 atoms, 16 k-points, spin-polarised, light settings): 21 s on 4 vCPUs (Intel Xeon).", "r²SCAN single point with independent-particle optics, 2 runs (10 atoms, 8×8×8 k-mesh, spin-polarised): 34 s (1 k-point for the optics, 62 empty bands) and 5.1 min (82 empty bands, k·p interpolation between the k-points) on 4 vCPUs (AMD EPYC).", "Together these used 2.2 vCPU-hours."]}}